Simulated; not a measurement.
{"formula": "Zr2PdH2", "space_group": "I4/mmm", "property": "electric field gradients and quadrupole couplings", "method": {"name": "r²SCAN", "program": "our DFT code", "known_error": "In our tests on 74 crystals, 83 quadrupole couplings of various elements lay typically 10% from the measured ones, and within 25% four times in five, though small ones can be far off."}, "notes": ["The gradients are for atoms at rest. Vzz is the tensor's principal value of largest size. A coupling is the size of eQVzz/h, for the isotope's tabulated quadrupole moment Q (Stone, IAEA, INDC(NDS)-0833, 2021).", "The gradient at Pd is what is left of large parts that cancel. In our repeats of gradients over 0.3 × 10²¹ V/m² that passed our other checks, our DFT code's and VASP's sizes differed by over a quarter at 3 of 36 sites of Pd and 12 of 55 of Pt.", "Our tests had no ²H."], "caution": "Some of these results are doubtful; see the notes after them.", "values": {"sites": {"Zr": {"Vzz_1e21_V_per_m2": -1.46, "asymmetry": 0.0, "isotope": "91Zr", "quadrupole_coupling_size_MHz": 6.22, "highest_NQR_line_MHz": 1.87}, "Pd": {"Vzz_1e21_V_per_m2": -4.49, "asymmetry": 0.0, "isotope": "105Pd", "quadrupole_coupling_size_MHz": 71.7, "highest_NQR_line_MHz": 21.5}, "H": {"Vzz_1e21_V_per_m2": 0.06, "asymmetry": 0.0, "Vzz_axis": "along c", "isotope": "2H", "quadrupole_coupling_size_MHz": 0.0039, "highest_NQR_line_MHz": 0.003}}}, "structure": {"cell": {"a": 3.216, "c": 12.487}, "sites": [["Zr", "4e", 0, 0, 0.3574], ["Pd", "2a", 0, 0, 0], ["H", "4d", 0, 0.5, 0.25]], "relaxed_in": "r²SCAN", "starting_structure": "a calculated one from the Materials Project"}, "ground_state": {"method": "r²SCAN", "program": "our DFT code", "energy_above_hull_meV_per_atom": 61, "magnetic_order": "none"}, "notes_on_the_results": {"notes": ["At Zr and Pd, a coarser mesh of k-points may change the gradient by up to a quarter, or by 0.04 × 10²¹ V/m² where it is small."]}, "run_times": {"this_property": ["Our DFT code, r²SCAN single point with electric field gradients, 2 runs (5 atoms): 13 s (3,087 k-points) and 21 s (6,561 k-points) on 4 vCPUs (AMD EPYC)."]}}